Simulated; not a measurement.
{"formula": "KTaI3Cl3", "space_group": "R3m", "property": "orbital make-up of the electronic states", "method": {"name": "r²SCAN+rVV10, with Löwdin's projections of the states", "program": "our DFT code", "known_error": "In our tests on 61 crystals, our DFT code and VASP agreed within 0.05 eV on a centre and 1 point on a share nine times in ten, but another choice of orbitals often changes a share by 10 to 60% of itself, and typically moves a centre by 0.1 eV, or by 0.3 for an early metal's d and 0.7 for a metal's p."}, "notes": ["Our DFT code projects the states on free atoms' orbitals, made orthogonal by Löwdin's method, and our own script averages over energy, so counts and shares are approximate.", "A shell's centre is the mean energy of the middle 80% of its filled states, over all its element's atoms, and its marks are the means around their 10% and 90% points. Its count includes its share of the bonds, so a formally empty shell has one too.", "Energies are from the valence-band top, and states are counted down to −17 eV. A shell may have gaps between its marks, so its centre is a mean and needn't be a level. Weight in a distant band can pull a mark far out, and the centre too.", "The shares of the highest filled and the lowest empty state are means over any states that are degenerate with them. Those within 0.3 eV can differ, since a flatter band nearby can outweigh that state.", "The rest of the states lies in shells that aren't named, such as most elements' outer s, or in no orbital, as between the atoms. Most metals' empty p shells aren't projected on, so their neighbours' counts and shares take in part of that weight.", "These states are calculated without spin–orbit coupling, which would split I 5p and Ta 5d.", "The remaining notes are on the crystal's structure and ground state.", "The gap of a halide in r²SCAN+rVV10 is typically 25 to 35% too narrow, by our tests.", "With spin–orbit coupling a gap in r²SCAN+rVV10 is usually too narrow, so it needn't be nearer the real one than the gap without."], "caution": "The crystal's structure or ground state is in some doubt; see the notes after the results.", "structure": {"cell": {"a": 7.801, "c": 17.716}, "sites": [["K", "3a", 0, 0, 0], ["Ta", "3a", 0, 0, 0.2357], ["I", "9b", 0.1652, 0.8348, 0.3261], ["Cl", "9b", 0.1902, 0.8098, 0.8264]], "relaxed_in": "r²SCAN+rVV10", "starting_structure": "a calculated one, made by putting other elements into a structure from the Materials Project or the Crystallography Open Database and relaxing it with the learned potential PET-OMat"}, "values": {"filled_shells": {"K 3p": {"electrons_per_atom": 6.0, "centre_eV": -13.51, "lower_mark_eV": -13.5, "upper_mark_eV": -13.5}, "Ta 5d": {"electrons_per_atom": 3.4, "centre_eV": null, "lower_mark_eV": null, "upper_mark_eV": -1.8}, "I 5p": {"electrons_per_atom": 5.3, "centre_eV": -1.55, "lower_mark_eV": -3.4, "upper_mark_eV": -0.3}, "Cl 3p": {"electrons_per_atom": 5.4, "centre_eV": -3.27, "lower_mark_eV": -4.6, "upper_mark_eV": -1.6}}, "shares_within_0.3_eV_of_the_valence_band_top_percent": {"I 5p": 93, "Cl 3p": 5, "Ta 5d": 2, "the rest": 1}, "shares_within_0.3_eV_of_the_conduction_band_bottom_percent": {"Ta 5d": 70, "Cl 3p": 13, "I 5p": 12, "the rest": 5}, "shares_of_the_highest_filled_state_percent": {"I 5p": 93, "Cl 3p": 6, "Ta 5d": 1}, "shares_of_the_lowest_empty_state_percent": {"Ta 5d": 73, "Cl 3p": 13, "I 5p": 8, "the rest": 6}}, "ground_state": {"method": "r²SCAN+rVV10", "program": "our DFT code", "energy_above_hull_meV_per_atom": 68, "magnetic_order": "none"}, "notes_on_the_results": {"notes": ["Part of Ta 5d lies far down, among the s bands, which pull its lower mark down to −10.4 eV, and can pull its centre too, which comes out at −4.07 eV, so neither is given as a value.", "The highest energy at which K 3p holds most of the states is −13.44 eV, and the next band begins 1.15 eV above that.", "The remaining notes are on the crystal's structure and ground state.", "The crystal's relaxation moved far from the starting structure."]}, "run_times": {"this_property": ["Our DFT code, r²SCAN+rVV10 single point with density of states (8 atoms, 4×4×4 k-mesh, 9×9×9 k-mesh for the density of states): 30 s on 16 vCPUs (Intel Xeon)."]}}